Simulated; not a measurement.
{"formula": "C10H9NO3", "space_group": "P-1", "property": "relaxed structure and formation energy", "method": {"name": "r²SCAN+rVV10", "program": "dft", "known_error": "On molecular and organic crystals with hydrogen in our tests, none with a Hubbard U, it put 14 formation energies 0.1 eV per atom below their measured enthalpies, and made volumes 5% too small, on average. Its competing phases and elements may have used any of our builds. Put on one zero, their energies agreed within 0.13 meV per atom in nine of ten, but about one magnetic run in fifty ended in another state."}, "notes": ["The hull is built from a list of measured and predicted phases of these elements, in the same method. Most of those were relaxed by a learned potential and then loosely by DFT, which in a few left the potential's cell as it was.", "The formation energy leaves out zero-point energy, which matters with so much hydrogen, and in our tests those of compounds rich in N–H bonds lay 0.06 to 0.19 eV per atom below their measured enthalpies.", "The cohesive energy is relative to free atoms, and not to free molecules.", "An organic compound can lie far above the hull and still keep, since its bonds change only over high barriers.", "The groups are judged by their atoms' distances, and leave out bonds to metals.", "A label such as C1 counts that element's sites, in the structure's order.", "The formation energy is relative to graphite, H₂ molecules, O₂ molecules and N₂ molecules.", "Our list of phases has no other structure of this formula, so none was compared.", "In a crystal of molecules, the gap in r²SCAN+rVV10 was typically 35 to 45% narrower than by G₀W₀ in our tests."], "structure": {"cell": {"a": 5.9, "b": 7.273, "c": 10.082, "alpha": 96.87, "beta": 95.84, "gamma": 101.8}, "sites": [["C", "2i", 0.0456, 0.0142, 0.2949], ["C", "2i", 0.1093, 0.3188, 0.7592], ["C", "2i", 0.0696, 0.838, 0.2369], ["C", "2i", 0.1285, 0.7649, 0.5915], ["C", "2i", 0.1548, 0.9657, 0.648], ["C", "2i", 0.2117, 0.2063, 0.315], ["C", "2i", 0.307, 0.2985, 0.6986], ["C", "2i", 0.2815, 0.2635, 0.1818], ["C", "2i", 0.3333, 0.1208, 0.6432], ["C", "2i", 0.4436, 0.764, 0.9696], ["H", "2i", 0.09, 0.4577, 0.802], ["H", "2i", 0.1534, 0.465, 0.4261], ["H", "2i", 0.2248, 0.82, 0.1926], ["H", "2i", 0.2827, 0.8151, 0.968], ["H", "2i", 0.373, 0.2064, 0.3798], ["H", "2i", 0.4065, 0.6121, 0.9742], ["H", "2i", 0.4409, 0.4229, 0.6931], ["H", "2i", 0.4287, 0.1618, 0.9452], ["H", "2i", 0.4865, 0.1062, 0.5956], ["O", "2i", 0.1834, 0.3531, 0.1106], ["O", "2i", 0.2655, 0.6936, 0.5278], ["O", "2i", 0.4698, 0.1975, 0.1553], ["N", "2i", 0.0794, 0.329, 0.3799]], "relaxed_in": "r²SCAN+rVV10", "before_relaxation": {"source": "a measured one from the Crystallography Open Database", "space_group": "P-1", "cell": {"a": 5.987, "b": 7.44, "c": 10.321, "alpha": 95.71, "beta": 93.85, "gamma": 101.69}, "sites": [["C", "2i", 0.0591, 0.0314, 0.3013], ["C", "2i", 0.0879, 0.2894, 0.7544], ["C", "2i", 0.0875, 0.8626, 0.2442], ["C", "2i", 0.1198, 0.758, 0.5881], ["C", "2i", 0.1408, 0.9522, 0.6439], ["C", "2i", 0.2212, 0.2187, 0.3207], ["C", "2i", 0.2875, 0.2727, 0.6974], ["C", "2i", 0.2971, 0.2809, 0.1926], ["C", "2i", 0.317, 0.1034, 0.6416], ["C", "2i", 0.435, 0.7511, 0.962], ["H", "2i", 0.0719, 0.407, 0.793], ["H", "2i", 0.1328, 0.4541, 0.405], ["H", "2i", 0.2239, 0.8513, 0.2051], ["H", "2i", 0.2971, 0.8017, 0.971], ["H", "2i", 0.3581, 0.2142, 0.3804], ["H", "2i", 0.3955, 0.6167, 0.9616], ["H", "2i", 0.4055, 0.3792, 0.6966], ["H", "2i", 0.4513, 0.195, 0.9643], ["H", "2i", 0.4538, 0.0914, 0.6031], ["O", "2i", 0.2164, 0.3824, 0.13], ["O", "2i", 0.2607, 0.6917, 0.5271], ["O", "2i", 0.4708, 0.2044, 0.1592], ["N", "2i", 0.0853, 0.334, 0.3851]]}}, "values": {"formation_energy_eV_per_atom": -0.289, "energy_above_hull_meV_per_atom": 195, "cohesive_energy_eV_per_atom": 5.13, "band_gap_eV": 3.92, "gap_is_direct": false, "least_direct_gap_eV": 3.96, "density_g_per_cm3": 1.52, "volume_Å3_per_atom": 9.06, "magnetic_order": "none", "covalent_groups_of_non_metals_per_formula_unit": {"C10H9NO3": 1}, "dimensions_of_bonding": 0, "is_polar": false, "nearest_neighbours_Å": {"H–N": 1.03, "C–H": 1.08, "C–O": 1.21, "C–C": 1.38}, "neighbours": {"C1 and C5": "3 C at 1.38 to 1.51 Å", "C2, C3, C7 and C9": "1 H at 1.08 Å and 2 C at 1.38 to 1.40 Å (C–C–C 118 to 121°)", "C4": "1 O at 1.24 Å, 1 N at 1.35 Å and 1 C at 1.47 Å", "C6": "1 H at 1.10 Å, 1 N at 1.44 Å and 2 C at 1.51 and 1.52 Å", "C8": "2 O at 1.21 and 1.34 Å (125° apart) and 1 C at 1.52 Å", "C10": "3 H at 1.09 Å and 1 O at 1.44 Å", "H1, H3, H4, H5, H6, H7, H8 and H9": "1 C at 1.08 to 1.10 Å", "H2": "1 N at 1.03 Å, facing 1 O at 1.80 Å (N–H···O 172°)", "O1 and O2": "1 C at 1.21 to 1.24 Å", "O3": "2 C at 1.34 and 1.44 Å (116° apart)", "N": "1 H at 1.03 Å and 2 C at 1.35 and 1.44 Å (C–N–C 114°)"}, "lowest_mixture_of_other_formulas": [{"formula": "C", "share_of_atoms": 0.435}, {"formula": "NH3·H2O", "space_group": "Pbca", "share_of_atoms": 0.304, "formation_energy_eV_per_atom": -0.675}, {"formula": "H2O", "space_group": "R-3", "share_of_atoms": 0.261, "formation_energy_eV_per_atom": -1.067, "structure_is_from": "the Materials Project"}], "energy_above_that_mixture_meV_per_atom": 195}, "measured": ["Measured at 150 K: a = 5.987 Å, b = 7.440 Å, c = 10.321 Å, α = 95.71°, β = 93.85° and γ = 101.69° (Inorganic Chemistry, 2009; COD 4303925). The relaxed volume is 6.6% smaller. In the measured cell, the relaxed fractional coordinates put the farthest atom 0.37 Å from its measured place.", "Measured: volume 9.69 Å³/atom (293 K, diffraction)."], "notes_on_the_results": {"notes": ["DFT reaches this structure both by itself and after a learned potential has taken the relaxation's first steps. No distortion of lower symmetry was looked for, except any that an order of spins or orbitals brings, so the crystal may be unstable against one.", "Its volume ends 7% smaller than in the measured structure from which it began. The calculation leaves out thermal and zero-point expansion.", "The strongest bonds, judged by their lengths, form separate C₁₀H₉O₃N groups, and the shortest contact between those is H–O at 1.80 Å. Between atoms other than H it is O–N at 2.83 Å.", "No moments survive from a start with parallel spins.", "The band gap is indirect, from a point near k = (−0.14, 0.14, 0.08) to the zone-boundary point k = (0, 0, 0.5). The least direct gap lies at a point near k = (−0.16, 0.06, 0.29). Here k is in the reciprocal axes of the conventional cell."]}, "run_times": {"relaxation_and_ground_state": ["The learned potential PET-MAD, first guess at the structure, which DFT may not use (46 atoms): 27 s on 4 vCPUs (Intel Xeon).", "r²SCAN+rVV10 single point, 2 runs (46 atoms, 24 k-points, spin-polarised): 7 to 9 s each on 16 vCPUs.", "r²SCAN+rVV10 relaxation, 4 runs (46 atoms): from 5 s (24 k-points, 2 steps) to 54 s (24 k-points, 17 steps) on 16 vCPUs, summing to 1.8 min.", "r²SCAN+rVV10 single point with band energies, 3 runs (46 atoms, 24 k-points): from 13 s (bands at 118 k-points) to 16 s (bands at 74 k-points) on 16 vCPUs, summing to 42 s.", "Together these used 46 vCPU-minutes."]}}